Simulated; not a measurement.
{"formula": "SrY2PdO5", "space_group": "P4/mbm", "property": "large polarons", "method": {"name": "r²SCAN, by Fröhlich's model and Feynman's solution of it, from the band masses, the Born charges and the vibrations at Γ", "program": "dft", "known_error": "In our tests on six simple semiconductors and halides, the electrons' coupling lay within 20% of the value that follows from measurements in five (listed by Devreese, arXiv:cond-mat/0004497) and was half of it in CuCl (whose measured phonon we took from memory), and holes, edges of d or f bands and compounds of Pb, Bi or Po weren't tested."}, "notes": ["Masses are in electron masses, at the polar phonons' energy from each band edge, and α is the Fröhlich coupling. The model leaves out short-range forces, which can trap a carrier whatever its α.", "Here k is in the reciprocal vectors of the cell that is given.", "The remaining notes are on the crystal's structure and ground state.", "In our tests on compounds of Rh, Ir, Pd, Pt or Au with oxygen or a halogen, the gap in r²SCAN was typically 30 to 50% narrower than HSE06's, which may itself be too wide."], "caution": "Some of these results are doubtful; see the notes after them.", "structure": {"cell": {"a": 6.458, "c": 5.795}, "sites": [["Sr", "2a", 0, 0, 0], ["Y", "4h", 0.173, 0.673, 0.5], ["Pd", "2d", 0, 0.5, 0], ["O", "2b", 0, 0, 0.5], ["O", "8k", 0.3556, 0.8556, 0.2542]], "relaxed_in": "r²SCAN", "starting_structure": "a calculated one from the Alexandria database"}, "values": {"electron_frohlich_coupling": null, "electron_polaron_binding_meV": null, "electron_polaron_mass_m_e": null, "hole_frohlich_coupling": null, "hole_polaron_binding_meV": null, "hole_polaron_mass_m_e": null, "mean_longitudinal_polar_phonon_meV": null}, "ground_state": {"method": "r²SCAN", "program": "dft", "energy_above_hull_meV_per_atom": 56, "magnetic_order": "none"}, "notes_on_the_results": {"notes": ["A vibration at Γ is too near zero to tell whether the crystal would distort. It lies at 19i cm⁻¹, and its kinetic energy is 94% O.", "ε∞ is 4.86. What follows is for the undistorted crystal, and leaves out any vibration that stays imaginary with the long wave's own field. By the others, 1/ε∞ − 1/ε₀, as a mean over directions, is 0.182. The longitudinal polar modes that screen most lie between 13 and 92 meV. One mean stands for them only roughly. Of all this, only ε∞ counts as a value.", "Electrons, at a point near k = (0.28, 0.28, 0.5): the conductivity mass is 2.9, and α uses ⟨√m⟩² = 3.9. Summed over the polar modes, α is 6.76, and with a mean phonon of 44 meV the length √(ħ/2mω) is 4.7 Å. The polaron is bound by 339 meV, and its mass is 150. With the band's anisotropy, the coupling is taken to add to the polaron's mass as α = 8.64 would in a round band. By direction and band, the masses run from about 1.7 to 17 or more, so one mass stands for them only roughly. The polaron's binding and mass are unsure, since so strongly coupled a carrier may well trap itself and hop, which a large polaron's model doesn't describe. None of these numbers for the electrons counts as a value, since the crystal may distort.", "Holes, at Z: the conductivity mass is 2.1, and α uses ⟨√m⟩² = 2.2. Summed over the polar modes, α is 5.19, and with a mean phonon of 43 meV the length √(ħ/2mω) is 6.3 Å. The polaron is bound by 240 meV, and its mass is 10. Another valley at M, 0.09 eV further from the gap, is left out. None of these numbers for the holes counts as a value, since the crystal may distort."]}, "run_times": {"this_property": ["r²SCAN DFPT Γ-point phonons, permittivity and Born charges with their ground state (18 atoms, 54 k-points, further k-points of its own for the field's response): 57 s on 16 vCPUs (Intel Xeon).", "r²SCAN DFPT Γ-point phonons with their ground state (18 atoms, 250 k-points): 2.0 min on 16 vCPUs (Intel Xeon).", "r²SCAN single point with band energies (18 atoms, 36 k-points, bands at 91 k-points): 12 s on 16 vCPUs (Intel Xeon).", "r²SCAN single point with band energies, 6 runs (18 atoms, 36 k-points): from 11 s (bands at 10 k-points) to 35 s (bands at 49 k-points) on 4 vCPUs (Intel Xeon), summing to 99 s.", "Together these used 57 vCPU-minutes."]}}